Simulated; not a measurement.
{"molecule": "C4F10", "what": "The cross section and rate for the ionisation of decafluorobutane by electrons, with its polarisability, in the gas", "formula": "C4F10", "smiles": "FC(F)(F)C(F)(F)C(F)(F)C(F)(F)F", "about": "Each species is calculated as one molecule in vacuum, in its lowest form found. Molecules are chosen to fill series, and some have never been made.", "series": ["The ions of straight perfluoroalkanes, in the gas"], "method": {"structure": "The lowest form found of the neutral, a singlet, from starts that the learned potential OrbMol-v2 proposed. It was relaxed in ωB97X-D3(BJ), in PySCF.", "cross_section": "The binary-encounter-Bethe (BEB) model of Kim and Rudd (Phys. Rev. A 50, 3954), a formula with no fitted constant, on the binding and kinetic energies of Hartree–Fock orbitals from PySCF 2.15.1. Those are in def2-TZVP. The level with the largest share (99%) of the orbital that ωB97X-D3(BJ)'s ion lacks is moved to ωB97M-V's vertical ionisation energy, as is any that lies above that, and the others keep Hartree–Fock's energies, which are often too deep. The rates depend strongly on those levels, so they're rougher than the peak. It's the total over all the ions that a collision gives, but leaves out excitation followed by autoionisation. Orbitals of like energies are listed together.", "on_G₀W₀'s_levels": "The same sum, on ωB97X-D3(BJ)'s orbitals in that basis, with their binding energies from PySCF's G₀W₀ (density-fitted, by analytic continuation), and with no level moved. Each estimates a band of the photoelectron spectrum, without spin–orbit coupling, though beyond about 20 eV a real band often breaks up into satellites. Levels that DFT puts deeper than 40 eV only keep DFT's energies, and are marked so. A level's make-up is Löwdin's, in the free atoms' orbitals.", "dipole_and_polarisability": "ωB97M-V without its VV10 term, in PySCF, with all electrons in x2c-TZVPPall and diffuse functions. The polarisability is the electronic part alone, from the dipole in small static fields."}, "checks_against_measurements": ["On 13 measured peak cross sections of main-group molecules (etchants, CO2 and halides of Si, Ga, Ge and Sn), BEB on Hartree–Fock's levels is off by a mean of 1.54 Å² (20.6%), and it misses the limits that were set beforehand (20% in values, 50% in their differences, and 85% of those with the right sign). Its mean signed error is -9.8%, and its largest is 3.71 Å². Its differences between related molecules are 38% off, and 10 of the 11 that are clearly not zero have the right sign. On those 13, BEB on G₀W₀'s levels is off by 22.7%, and misses the limits too. On 7 more (alcohols, oxides of nitrogen and C2H2), which are too few to judge, the two are off by 12.5% and 20.6%, or 16.1% and 19.5% with a rough value for SiMe4.", "The rates, and the cross sections away from the peak, aren't checked.", "On 240 measured photoelectron bands up to 20 eV, of 50 small closed-shell molecules with no metal (matched in order), G₀W₀ is off by a mean of 0.24 eV (1.6%) and at most 1.0 eV, which passes the limit of 3% that was set beforehand. On 58 measured first bands of closed shells, many with heavy atoms, G₀W₀ is off by a mean of 0.15 eV (1.3%) and at most 0.5 eV, which passes the limit of 3% that was set beforehand. Radicals' aren't checked.", "On 16 measured polarisabilities (of hydrides, halides, three metallocenes and OsO4), ωB97M-V is off by a mean of 0.31 Å³ (3.6%), which passes the limit of 6% that was set beforehand, as do its trends. Its mean signed error is -2.2%, and its largest is 0.93 Å³. Its differences between related molecules are 11% off, and 23 of the 23 that are clearly not zero have the right sign."], "doubts": ["Some of these results are doubtful; see the notes after them."], "vertical_ionisation_energy_eV": {"ωB97M-V": 12.94, "PBE0-D3(BJ)": 12.59, "r²SCAN-D4": 11.99, "B2GP-PLYP-D3(BJ)": 13.03}, "Hartree–Fock_orbitals_[binding_eV,kinetic_eV,electrons]": [[15.2, 76.4, 2, "moved to the ionisation energy"], [17.0, 79.9, 2], [17.8, 82.3, 2], [18.8, 94.3, 10], [19.2, 91.1, 6], [19.9, 88.0, 6], [20.4, 85.5, 8], [20.8, 83.1, 4], [22.0, 80.3, 2], [22.9, 75.6, 4], [23.6, 74.1, 8], [24.4, 66.5, 4], [25.9, 78.2, 2], [27.1, 76.4, 2], [29.4, 65.5, 2], [31.1, 63.8, 2], [45.5, 105.0, 12], [47.1, 95.9, 4], [48.3, 89.8, 4], [313.8, 436.4, 8], [717.8, 1013.4, 20]], "BEB_cross_section_Å²": {"15 eV": 0.085, "20 eV": 0.514, "30 eV": 4.12, "50 eV": 9.45, "70 eV": 12.1, "100 eV": 13.7, "200 eV": 13.3, "500 eV": 9.11, "1000 eV": 5.9}, "its_peak": {"eV": 130, "Å²": 14.0}, "BEB_rate_coefficient_for_Maxwellian_electrons_m³_per_s": {"kT = 2 eV": {"value": 1.5e-17, "with_the_methods'_highest_and_lowest_ionisation_energies": [1.4e-17, 2.3e-17]}, "kT = 3 eV": {"value": 2.7e-16, "with_the_methods'_highest_and_lowest_ionisation_energies": [2.6e-16, 3.3e-16]}, "kT = 5 eV": {"value": 3.9e-15, "with_the_methods'_highest_and_lowest_ionisation_energies": [3.8e-15, 4.2e-15]}, "kT = 10 eV": {"value": 4.1e-14, "with_the_methods'_highest_and_lowest_ionisation_energies": [4.1e-14, 4.2e-14]}}, "on_G₀W₀'s_levels": {"G₀W₀_levels_[binding_eV,kinetic_eV,electrons,make-up]": [[13.5, 82.5, 2, "63% F 2p, 30% C 2p"], [15.1, 83.9, 2, "77% F 2p"], [16.0, 91.7, 4, "92% F 2p"], [16.2, 96.2, 6, "100% F 2p"], [16.5, 94.5, 4, "99% F 2p"], [17.0, 90.9, 6, "99% F 2p"], [17.6, 87.2, 6, "98% F 2p"], [17.9, 84.6, 8, "97% F 2p"], [18.3, 82.0, 2, "94% F 2p"], [20.0, 83.0, 2, "81% F 2p"], [20.6, 76.8, 4, "75% F 2p"], [21.2, 68.9, 2, "66% F 2p, 28% C 2p"], [21.4, 77.2, 6, "73% F 2p"], [21.9, 66.8, 4, "59% F 2p, 31% C 2p"], [23.3, 81.6, 2, "65% F 2p"], [24.2, 78.8, 2, "51% F 2p"], [26.0, 66.3, 2, "30% C 2p, 27% F 2p"], [27.3, 66.6, 2, "33% C 2s, 24% C 2p"], [39.3, 105.4, 12, "81% F 2s"], [40.7, 87.8, 4, "67% F 2s, 24% C 2s", "DFT's"], [40.9, 94.8, 4, "72% F 2s"], [286.9, 435.8, 8, "100% C 1s", "DFT's"], [675.7, 1012.8, 20, "100% F 1s", "DFT's"]], "BEB_cross_section_Å²": {"15 eV": 0.0523, "20 eV": 1.41, "30 eV": 6.25, "50 eV": 12.3, "70 eV": 15.2, "100 eV": 16.7, "200 eV": 15.7, "500 eV": 10.6, "1000 eV": 6.83}, "its_peak": {"eV": 121, "Å²": 16.9}, "BEB_rate_coefficient_for_Maxwellian_electrons_m³_per_s": {"kT = 2 eV": 2.5e-17, "kT = 3 eV": 4.8e-16, "kT = 5 eV": 6.5e-15, "kT = 10 eV": 5.9e-14}, "agreement": "Its first level, at 13.50 eV, is 4% above ωB97M-V's vertical ionisation energy. Its peak is 21% above that on Hartree–Fock's levels, and its rate at kT = 3 eV is 82% above theirs."}, "in_ωB97M-V": {"dipole_moment_D": 0.04, "mean_polarisability_Å³": 8.83}, "atoms_in_ωB97X-D3(BJ)_Å": "F 0.000 0.000 0.000; C 0.799 -0.895 0.584; F 0.661 -0.792 1.906; F 0.433 -2.121 0.199; C 2.275 -0.608 0.158; F 2.299 -0.460 -1.180; F 2.652 0.551 0.735; C 3.283 -1.737 0.550; F 3.124 -2.767 -0.301; F 3.021 -2.158 1.804; C 4.782 -1.298 0.499; F 5.067 -0.472 1.507; F 5.050 -0.686 -0.658; F 5.552 -2.383 0.604", "notes_on_the_results": {"doubts": ["ωB97M-V probably spreads the hole over the fluorines too widely. For 112 smaller fluorides where r²SCAN is similarly low, its vertical ionisation energy was a median 0.31 eV (2%) below CCSD(T)'s, and mostly 0.1 to 0.5 eV."]}, "run_times": ["ωB97X-D3(BJ) relaxations of a neutral species, with its vibrations, and its single points in four functionals and with spin–orbit coupling, and its ions at that structure, its Hartree–Fock orbitals and its dipole in small fields, in PySCF (14 atoms): 728 s on 16 vCPUs (AMD EPYC).", "ωB97X-D3(BJ) single points of a neutral and its cation, with the neutral's Hartree–Fock orbitals and G0W0 levels, in PySCF (14 atoms): 242 s on 16 vCPUs (Intel Xeon)."]}